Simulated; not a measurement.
{"formula": "Rb2DyHoTe4", "space_group": "P2/m", "property": "refractive index and optical absorption", "method": {"name": "r²SCAN+rVV10 by independent particles, moved to HSE06's gap, without excitons, local fields, phonons or spin–orbit coupling", "program": "our DFT code", "known_error": "We have no test with 4f electrons held in the core, and in our tests on 54 other crystals with direct gaps over 1.2 eV, it missed the refractive index measured below the gap by 3% on average."}, "notes": ["If p, d or f levels of Te form a band edge, spin–orbit coupling mixes them, which can brighten a weak or forbidden transition, though not one that parity forbids. The 4f electrons of Dy and Ho are held in the core, so every transition from or to them is missing, and the real crystal can absorb light below these onsets.", "Spin–orbit coupling, which is left out, may lower the onsets.", "The onsets share the error of HSE06's gap. In our tests on six semiconductors with 4f electrons in the core, HSE06's gap was narrower than the measured one, mostly an edge of absorption, by 0.35 eV on average and by up to 0.6.", "The remaining notes are on the crystal's structure and ground state.", "Dy and Ho are calculated as trivalent, with their 4f electrons held in the core, so those moments and levels are left out. Their PAW files are pslibrary's, regenerated with an added f projector that was set by agreement with VASP.", "The ground state leaves out spin–orbit coupling, which may narrow its gap.", "The gap in r²SCAN+rVV10 is typically 20 to 30% too narrow, by our tests."], "values": {"refractive_index_at_long_wavelengths": 2.48, "electronic_permittivity": 6.14, "refractive_index_at_589_nm": 2.77, "refractive_index_at_589_nm_by_polarisation": {"perpendicular to the ab plane": 2.58, "along a": 2.86, "along b": 2.86}, "birefringence_at_long_wavelengths": 0.152, "birefringence_at_589_nm": 0.275, "abbe_number": null, "onset_of_direct_absorption_at_1_per_μm_eV": 2.88, "onset_above_band_gap_eV": 0.94, "onset_of_direct_absorption_at_10_per_μm_eV": 2.94, "direct_absorption_at_589_nm_per_μm": 0, "efficiency_of_an_ideal_solar_cell_0.5_μm_thick_by_direct_absorption_percent": 3.9}, "structure": {"cell": {"a": 7.737, "b": 4.467, "c": 8.818, "beta": 107.01}, "sites": [["Rb", "1a", 0, 0, 0], ["Rb", "1e", 0.5, 0.5, 0], ["Dy", "1f", 0, 0.5, 0.5], ["Ho", "1g", 0.5, 0, 0.5], ["Te", "2m", 0.2347, 0, 0.7014], ["Te", "2n", 0.2673, 0.5, 0.2991]], "relaxed_in": "r²SCAN+rVV10", "starting_structure": "a calculated one from the Alexandria database"}, "ground_state": {"method": "r²SCAN+rVV10", "program": "our DFT code", "energy_above_hull_meV_per_atom": 0, "magnetic_order_without_4f_moments": "none"}, "notes_on_the_results": {"notes": ["Every transition is moved up by 0.37 eV, which makes the least direct gap 1.95 eV, as in HSE06. That is also its band gap, to within 0.02 eV.", "The transition across r²SCAN+rVV10's least direct gap, at Γ, is forbidden or nearly so: its Kane energy 2|p|²/m is under 0.01 eV. The first transition at that point whose mean Kane energy is 1 eV or more lies 0.95 eV higher.", "Direct absorption that is under 1 per μm, but can still matter in a thick piece, begins at the least direct gap of 1.95 eV.", "The polarisations' onsets lie close together: their spread, from where one reaches 1 per μm to where all do, is 0.02 eV.", "Up to 9 eV, the mean ε₂, smoothed by 0.1 eV, has peaks of 11 at 3.2 eV, 8.9 at 5.4 eV, 8.8 at 6.4 eV and 4.2 at 8.1 eV.", "The mean index rises by 0.3507 from 656 to 486 nm, for an Abbe number of 5.0, which doesn't count, since the crystal absorbs at or near those wavelengths.", "Sunlight (AM1.5G) offers 15.9 mA/cm² above the band gap of 1.94 eV, of which a film 500 nm thick on a mirror, with no reflection at its front, absorbs 2.7. With only the radiative loss of a perfect absorber with that gap, a film's efficiency would be 3.9%."]}, "run_times": {"this_property": ["Our DFT code, HSE06 single point with band energies (8 atoms, 45 k-points, bands at 4 k-points): 3.5 min on 16 vCPUs (Intel Xeon).", "Our DFT code, r²SCAN+rVV10 single point with independent-particle optics (8 atoms, 60 k-points, 30-point k-mesh for the optics, 112 bands, k·p interpolation between the k-points): 97 s on 4 vCPUs (Intel Xeon).", "Our DFT code, r²SCAN+rVV10 single point with independent-particle optics (8 atoms, 60 k-points, 1 k-point for the optics, 28 empty bands): 55 s on 4 vCPUs (Intel Xeon).", "Together these used 67 vCPU-minutes."]}}